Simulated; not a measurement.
{"formula": "Cs4RbReO6", "space_group": "C2/m", "property": "orbital make-up of the electronic states", "method": {"name": "r²SCAN, with Löwdin's projections of the states", "program": "our DFT code", "known_error": "In our tests on 61 crystals, our DFT code and VASP agreed within 0.05 eV on a centre and 1 point on a share nine times in ten, but another choice of orbitals often changes a share by 10 to 60% of itself, and typically moves a centre by 0.1 eV, or by 0.3 for an early metal's d and 0.7 for a metal's p."}, "notes": ["Our DFT code projects the states on free atoms' orbitals, made orthogonal by Löwdin's method, and our own script averages over energy, so counts and shares are approximate.", "A shell's centre is the mean energy of the middle 80% of its filled states, over all its element's atoms, and its marks are the means around their 10% and 90% points. Its count includes its share of the bonds, so a formally empty shell has one too.", "What a shell has below the lowest energy that is counted, as in the 2s bands of N, O and F, is left out, so its count can be short.", "Energies are from the valence-band top, and states are counted down to −12 eV, or −17 for Cs 5p and Rb 4p. A shell may have gaps between its marks, so its centre is a mean and needn't be a level. Weight in a distant band can pull a mark far out, and the centre too.", "The shares of the highest filled and the lowest empty state are means over any states that are degenerate with them. Those within 0.3 eV can differ, since a flatter band nearby can outweigh that state.", "The rest of the states lies in shells that aren't named, such as most elements' outer s, or in no orbital, as between the atoms. Most metals' empty p shells aren't projected on, so their neighbours' counts and shares take in part of that weight.", "The empty d shell of Cs isn't projected on, so the other atoms' shares take in part of that weight.", "These states are calculated without spin–orbit coupling, which would split Cs 5p, Rb 4p and Re 5d.", "The remaining notes are on the crystal's structure and ground state.", "The gap in r²SCAN is typically 20 to 30% too narrow, by our tests."], "values": {"filled_shells": {"Cs 5p": {"electrons_per_atom": 5.9, "centre_eV": -7.82, "lower_mark_eV": -8.7, "upper_mark_eV": -6.8}, "Rb 4p": {"electrons_per_atom": 6.0, "centre_eV": -10.72, "lower_mark_eV": -11.0, "upper_mark_eV": -10.3}, "Re 5d": {"electrons_per_atom": 3.9, "centre_eV": -4.1, "lower_mark_eV": -4.8, "upper_mark_eV": -3.8}, "O 2p": {"electrons_per_atom": 5.1, "centre_eV": -1.62, "lower_mark_eV": -4.4, "upper_mark_eV": -0.2}}, "shares_within_0.3_eV_of_the_valence_band_top_percent": {"O 2p": 96, "the rest": 4}, "shares_within_0.3_eV_of_the_conduction_band_bottom_percent": {"Re 5d": 44, "O 2p": 30, "the rest": 26}, "shares_of_the_highest_filled_state_percent": {"O 2p": 97, "the rest": 3}, "shares_of_the_lowest_empty_state_percent": {"Re 5d": 39, "O 2p": 22, "the rest": 39}}, "structure": {"cell": {"a": 6.897, "b": 12.053, "c": 6.65, "beta": 111.91}, "sites": [["Cs", "4g", 0, 0.3353, 0], ["Cs", "4h", 0, 0.1669, 0.5], ["Rb", "2a", 0, 0, 0], ["Re", "2d", 0, 0.5, 0.5], ["O", "4i", 0.337, 0, 0.6764], ["O", "8j", 0.1758, 0.3892, 0.6801]], "relaxed_in": "r²SCAN", "starting_structure": "a calculated one from the Open Quantum Materials Database"}, "ground_state": {"method": "r²SCAN", "program": "our DFT code", "energy_above_hull_meV_per_atom": 5, "magnetic_order": "none"}, "notes_on_the_results": {"notes": ["The highest energy at which Cs 5p holds most of the states is −6.85 eV, and the next band begins 2.20 eV above that. The highest energy at which Rb 4p holds most of the states is −10.30 eV, and the next band begins 1.30 eV above that."]}, "run_times": {"this_property": ["Our DFT code, r²SCAN single point with density of states (12 atoms, 100 k-points, 900-point k-mesh for the density of states): 42 s on 16 vCPUs (Intel Xeon)."]}}